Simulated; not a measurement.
{"formula": "TlCuOsCl6", "space_group": "C2", "property": "magnetic ground state among collinear orders", "method": {"name": "r²SCAN+rVV10", "program": "dft", "known_error": "On insulators without a U in our tests, it told rightly whether a magnet has a net moment or is an antiferromagnet in 124 of 135, missed measured ordered moments by 0.4 μB on average, and gave an order to 9 of 22 that really have none. Its competing phases and elements may have used any of our builds. Put on one zero, their energies agreed within 0.13 meV per atom in nine of ten, but about one magnetic run in fifty ended in another state."}, "notes": ["The moments are spins alone, and a site's is that within a sphere whose radius is about 0.4 of its atom's shortest bond. That holds only a third to three quarters of a 4d or 5d ion's spin.", "A label such as Cl2 counts that element's sites, in the structure's order.", "The values with spin–orbit coupling rest on a further run, with no atom moved and the spins started along c. All the others leave it out.", "r²SCAN binds monovalent Cu in halides too weakly against divalent Cu and the metal, by 0.3 to 0.5 eV for each Cu atom in our tests against measurement. So it makes the real CuCl, CuBr and CuI unstable, and halides with less Cu too stable.", "Without a U, the gap in r²SCAN+rVV10 of a compound with moments on an open d shell can be several times too narrow.", "With spin–orbit coupling a gap in r²SCAN+rVV10 is usually too narrow, so it needn't be nearer the real one than the gap without.", "The magnetic orders were compared without spin–orbit coupling, which is strong on Os, and can change which is lowest."], "caution": "Some of these results are doubtful; see the notes after them.", "values": {"magnetic_order": "ferromagnetic", "kind_of_order_is_decided_in_this_method": true, "net_moment_μB_per_formula_unit": 2.0, "magnetisation_T": 0.099, "site_moments_μB": {"Cu": 0.38, "Os": 0.85, "Cl2": 0.06, "Cl1": 0.05, "Cl3": 0.07}, "with_spin_orbit": {"sizes_of_spin_moments_μB": {"Cu": 0.38, "Os": 0.78}, "net_spin_moment_μB_per_formula_unit": 1.88}, "without_it_on_the_same_k_points": {"sizes_of_spin_moments_μB": {"Cu": 0.38, "Os": 0.85}, "net_spin_moment_μB_per_formula_unit": 2.0}, "list_of_orders_from_another_structure_or_filling": [{"order": "parallel spins", "energy_meV_per_magnetic_atom": 0}, {"order": "spins opposed in none of the Cu–Os pairs at 3.60 Å, all of the Cu–Cu pairs at 6.96 Å and none of the Cu–Os pairs at 7.20 Å", "energy_meV_per_magnetic_atom": 7.8}, {"order": "spins opposed in 1/3 of the Cu–Os pairs at 3.60 Å, none of the Cu–Cu pairs at 6.96 Å and 2/3 of the Cu–Os pairs at 7.20 Å", "energy_meV_per_magnetic_atom": 36}]}, "structure": {"cell": {"a": 6.453, "b": 10.503, "c": 6.941, "beta": 92.59}, "sites": [["Tl", "2a", 0, 0, 0], ["Cu", "2b", 0, 0.6884, 0.5], ["Os", "2b", 0, 0.3484, 0.5], ["Cl", "4c", 0.1335, 0.5182, 0.6957], ["Cl", "4c", 0.159, 0.203, 0.7099], ["Cl", "4c", 0.1961, 0.841, 0.6729]], "relaxed_in": "r²SCAN+rVV10", "starting_structure": "a calculated one from the Alexandria database"}, "ground_state": {"method": "r²SCAN+rVV10", "program": "dft", "energy_above_hull_meV_per_atom": 85}, "notes_on_the_results": {"notes": ["By their coarse meshes of k-points, the list's energies can be several meV off.", "The runs in the list of orders had another structure, spin state or filling of the orbitals than the ground state, so their energies don't measure the coupling of its spins.", "The crystal's relaxation began in space group P312 with 9 atoms in the primitive cell, and didn't keep that symmetry.", "This is the lowest state found from ten collinear starts. The list's distances and energies, per Os, are from rougher runs with fewer k-points, on the structure to which parallel spins first relaxed. With the two compared states relaxed and with the full k-points, the best other state of short period lies 49 meV per Os higher. An order that turns over less often, as with two layers up and two down, or unevenly, as with one spin in four, lies closer to parallel spins, at +28 meV per Os with the full k-points, but isn't counted as the best other state. The list leaves out further states, from +45 up.", "Parallel spins gain 42 meV per Os by a distortion that changes the crystal's symmetry, to which an opposed order led.", "Another order, which lay 7.8 meV per Os above parallel spins in the rougher runs, has no final run on this state's structure. So their lead may be smaller."]}}